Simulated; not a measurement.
{"step": "CO2* → CO* + O*", "face": "CoSi₂(110)", "about": "Part of a network of reactions for the thermal atomic layer deposition of CoSi2 on itself. The slab was cut from the crystal at rev-vdW-DF2's lattice (a = 5.349 Å), and is 7.6 Å thick, with its lowest 60% of atoms held and Co and Si outermost. In rev-vdW-DF2 its surface energy is 16% above that of the lowest face that was tried, (111), at chemical potentials midway between those of the film's equilibria with its two neighbouring solids. In rev-vdW-DF2's tests of this slab with Cl, CO and an adatom, a finer k-mesh than the energies' moved an energy of adsorption by up to 0.03 eV (1.8%), a wider cell (where the site was the same) by 0.02 eV (1.3%), and more held layers by 0.03 eV (1.8%), where the percentages are of those energies' mean size.", "method": "Plane-wave PAW DFT in our DFT code. rev-vdW-DF2 made the structures and vibrations, from starts that learned potentials proposed, and r²SCAN+rVV10, optB88-vdW and RPBE are single points on those structures. optB88-vdW is close kin to rev-vdW-DF2, so their agreement shows little, and RPBE has no dispersion, so it binds large fragments too weakly. A star marks what is adsorbed. Each fragment is alone in its cell on a clean face, where a film that grows is crowded and rough. Energies are electronic, with no zero-point energy unless they say so. The slab is Co30Si60, with its lowest 54 atoms held, in a cell of 1.21 nm² by 22.5 Å, with a dipole correction. Its k-mesh is 2×2 shifted for structures and 3×3 shifted for energies, which are extrapolated from a Gaussian smearing of 0.2 eV. Each energy had a search for lower electronic states. rev-vdW-DF2's also tested for a magnet, and the other methods have spin only where it found one. Wavenumbers are with the slab held still, so by the reduced mass the stretch of a bond to one of its atoms is too low, by up to about half where that atom is much the lighter. Reactants and products are each at their lowest found, and apart, from runs that aren't among those timed here. Free molecules and solids were relaxed in rev-vdW-DF2 too, in cells and meshes of their own, and each method has one cutoff for them and the slab. Atoms count as bonded within 1.22 times the sum of their covalent radii plus 0.1 Å, and hollows of different stacking aren't told apart.", "search": "The learned potential PET-MAD began 18 scans and 40 guesses with the bonds half made, and refined the lowest, which it also tried at 24 other places. Another learned potential climbed from 32 copies of the lowest tops. DFT tried 3 of the lowest paths, and a lower one may exist. Moves between sites and conformers are taken to be faster than the step. One calculator jumped between all these structures, which is the likely cause of any warning on its trajectory's energy.", "known_errors": ["Against 15 barriers of small molecules on Ru, Rh, Ir and NiAl, derived from measurements (three are those of functionals that match molecular beams, one of them RPBE), the mean absolute error was 0.41 eV (46% of the mean size) in rev-vdW-DF2, 0.50 (55%) in r²SCAN+rVV10, 0.35 (39%) in optB88-vdW and 0.16 (18%) in RPBE. On average rev-vdW-DF2 put the 7 from the gas 0.56 eV (77%) too low, the 5 splittings on the surface 0.29 eV (31%) too low and the 3 recombinations 0.28 eV (22%) too high. In rev-vdW-DF2, 29 differences between them of over 0.2 eV (0.87 on average) were 58% off, and 86% had the right sign. So rev-vdW-DF2 missed our pass mark (0.2 eV and 25%, with differences under 50% off and 85% right in sign). RPBE met it. Trends between faces are barely tested. No measured case had a halogen, a precursor or a large ligand, or was on Mo or a silicide.", "A random 162 steps were searched again on PET-MAD alone, about three times as hard and from another seed. In rev-vdW-DF2 its top was over 0.1 eV lower (about 14% of a typical barrier) in 24, and that much higher in 11. Only 10 of the lower ones were converged saddles that lead to the products, and those were at most 0.5 eV lower.", "As a test of the program alone, VASP made r²SCAN+rVV10 single points on the same structures for 1099 steps of smaller fragments without spin. Its barriers differed from our DFT code's by a mean 0.004 eV (0.6% of their mean size), and by at most 0.03."], "outcome": "The top is a saddle that was converged on DFT's forces, with a negative curvature along its mode. DFT relaxations from its two sides gave the structures before and after it. Those could stop at 0.05 eV/Å, so either may be a shelf and no true minimum.", "top_above_the_reactants_eV": {"rev-vdW-DF2": 0.39, "r²SCAN+rVV10": 0.59, "optB88-vdW": 0.31, "RPBE": 0.19, "range": "0.40 eV, 108% of their mean size (0.28 eV without RPBE)"}, "top_above_the_free_molecule_eV": {"rev-vdW-DF2": -0.29, "r²SCAN+rVV10": -0.38, "optB88-vdW": -0.33, "RPBE": 0.38, "range": "0.76 eV, 220% of their mean size (0.09 eV without RPBE)", "signs": "differ, but only by RPBE's"}, "reaction_energy_eV": {"rev-vdW-DF2": -1.58, "r²SCAN+rVV10": -1.5, "optB88-vdW": -1.75, "RPBE": -1.85, "range": "0.35 eV, 21% of their mean size (0.25 eV without RPBE)", "signs": "agree"}, "rates": {"about": "By transition-state theory, at kT/h over the highest in free energy of the top and the two sides, with no tunnelling, diffusion or count of equivalent paths. Where two fragments meet, a constant is per site, and is to be multiplied by both coverages. The adsorbate's atoms vibrate harmonically on a rigid slab, with imaginary modes and those under 50 cm⁻¹ raised to that, which understates the entropy of what is loosely bound.", "°C": [200, 300, 400], "forward": {"rev-vdW-DF2_zero_point_change_to_the_top_eV": -0.06, "rev-vdW-DF2_prefactor_over_the_top_at_300_°C_per_s": "4.0e+13", "log10_rate_constant_per_s": {"rev-vdW-DF2": [9.9, 10.7, 11.2], "r²SCAN+rVV10": [7.8, 8.9, 9.7], "optB88-vdW": [10.9, 11.4, 11.8], "RPBE": [12.1, 12.4, 12.7], "range": [4.3, 3.5, 3.0], "range_without_RPBE": [3.1, 2.5, 2.1]}}, "backward": {"rev-vdW-DF2_zero_point_change_to_the_top_eV": -0.04, "rev-vdW-DF2_prefactor_over_the_top_at_300_°C_per_s": "3.3e+12", "log10_rate_constant_per_s": {"rev-vdW-DF2": [-8.1, -4.5, -1.9], "r²SCAN+rVV10": [-9.4, -5.6, -2.9], "optB88-vdW": [-9.0, -5.2, -2.6], "RPBE": [-8.8, -5.1, -2.4], "range": [1.3, 1.1, 1.0], "range_without_RPBE": [1.3, 1.1, 1.0]}}, "from_the_gas": {"about": "Of an ideal gas that is trapped at every collision, and then either leaves or takes this step, on 15 sites a nm².", "collisions_per_site_and_s_at_10_Pa": [12000.0, 11000.0, 10000.0], "log10_chance_per_collision": {"rev-vdW-DF2": [-0.2, -0.4, -0.7], "r²SCAN+rVV10": [0.0, -0.1, -0.3], "optB88-vdW": [-0.1, -0.3, -0.5], "RPBE": [-6.9, -6.2, -5.6], "range": [6.9, 6.1, 5.3], "range_without_RPBE": [0.2, 0.3, 0.4]}}}, "in_rev-vdW-DF2": {"apart": {"CO2*": "O to 1 Si (×2); C to 1 Co and 2 Si", "CO*": "C to 1 Co", "O*": "O to 2 Si"}, "along_the_path": {"before": {"eV_against_the_top_on_the_structures_mesh": -0.19, "parting_C2–O3_Å": 1.37, "bonded": "C to 1 Co and 1 Si; O to 1 Si"}, "top": {"eV_against_the_top_on_the_structures_mesh": 0.0, "parting_C2–O3_Å": 1.57, "bonded": "C to 1 Co; O to 1 Si"}, "after": {"eV_against_the_top_on_the_structures_mesh": -2.07, "parting_C2–O3_Å": 3.26, "bonded": "C to 1 Co; O to 2 Si"}}, "at_the_top": {"bonds_to_the_slab_Å": {"C2–Co(s)": [1.94], "O3–Si(s)": [1.71]}, "own_bonds_Å": {"O1–C2": 1.19, "C2–O3": 1.57}, "bader_charge_e": -1.27, "bader_charges_e": {"O1": -1.1, "C2": 1.07, "O3": -1.24}, "work_function_eV": {"clean": 5.09, "with_it": 5.57}, "d_band_centre_of_the_bonded_atoms_when_clean_eV": -1.17, "largest_move_of_a_slab_atom_Å": 0.21, "wavenumbers_cm-1": "356i 73 166 201 254 450 467 726 1769", "structure_Å": "O1 0.00 0.00 2.75; C2 0.01 -0.44 1.65; O3 1.26 -1.30 1.26; Co(s) -1.20 -0.45 0.14; Si(s) 0.57 -2.01 -0.13"}}, "notes": ["In RPBE the reactant lies above the free molecule at this structure, so that method's rates here mean little.", "No barrier was sought between the gas and its adsorbed state."], "run_times": ["a search for a fragment's poses with the learned potential PET-MAD (93 atoms): 541 s on 16 vCPUs (Intel Xeon).", "a search for a step's saddles with the learned potential PET-MAD (93 atoms): 1,558 s on 16 vCPUs (AMD EPYC).", "rev-vdW-DF2 search for a saddle and its ends in our DFT code, with the learned potential PET-MAD choosing the steps, 2 runs (93 atoms): 369 to 561 s each on 16 vCPUs (AMD EPYC).", "rev-vdW-DF2 relaxation of a slab in our DFT code (90 atoms): 25 s on 16 vCPUs (AMD EPYC).", "rev-vdW-DF2 single point on a slab in our DFT code, with a search for lower electronic states, 3 runs (90 to 93 atoms): 28 to 634 s each on 16 vCPUs (AMD EPYC, Intel Xeon).", "r²SCAN+rVV10 single point on a slab in our DFT code, with a search for lower electronic states, 2 runs (90 to 93 atoms): 166 to 234 s each on 16 vCPUs (AMD EPYC, Intel Xeon).", "optB88-vdW single point on a slab in our DFT code, with a search for lower electronic states, 2 runs (90 to 93 atoms): 46 to 67 s each on 16 vCPUs (Intel Xeon).", "RPBE single point on a slab in our DFT code, with a search for lower electronic states, 2 runs (90 to 93 atoms): 44 to 50 s each on 16 vCPUs (AMD EPYC, Intel Xeon).", "searches for saddles and their ends with a learned potential, and not DFT (93 atoms): 24 s on one shared H100.", "rev-vdW-DF2 force constants of an adsorbate by finite differences in our DFT code (93 atoms): 495 s on 16 vCPUs (Intel Xeon)."]}